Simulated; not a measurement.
{"formula": "C9H6N2O2S", "space_group": "P-1", "property": "spin–orbit splittings at the band edges", "method": {"name": "r²SCAN with spin–orbit coupling", "program": "dft", "known_error": "In our tests on 11 semiconductors with no atom heavier than tellurium, r²SCAN's split-off energies were typically 5% under the measured ones (in Carrier and Wei, arXiv:cond-mat/0403409), while its gaps are usually too narrow, and its spin splittings have had only one test against measurement (Sakano et al., arXiv:1205.3005)."}, "notes": ["The bands, and so the gap, were made self-consistent with spin–orbit coupling, with no atom moved.", "The crystal has an inversion, which with time reversal keeps every level twofold, so no band's spins are split.", "Coordinates of k are in the reciprocal axes of the conventional cell.", "The remaining notes are on the crystal's structure and ground state.", "In a crystal of molecules, the gap in r²SCAN+rVV10 was typically 35 to 45% narrower than by G₀W₀ in our tests."], "values": {"r²SCAN_gap_without_the_coupling_eV": 2.28, "r²SCAN_gap_with_the_coupling_eV": 2.28, "valence_top_at": "zone-boundary point k = (0.5, −0.5, 0)", "conduction_bottom_at": "zone-boundary point k = (0, 0.5, −0.5)", "valence_spin_splitting_meV": 0, "valence_spin_splitting_coefficient_α_eV_Å": 0, "conduction_spin_splitting_meV": 0, "conduction_spin_splitting_coefficient_α_eV_Å": 0}, "structure": {"cell": {"a": 4.856, "b": 8.854, "c": 10.457, "alpha": 108.23, "beta": 94.72, "gamma": 98.36}, "sites": [["C", "2i", 0.0471, 0.214, 0.4358], ["C", "2i", 0.0896, 0.0226, 0.1801], ["C", "2i", 0.0939, 0.7713, 0.6807], ["C", "2i", 0.2161, 0.0976, 0.4204], ["C", "2i", 0.2367, 0.9989, 0.2904], ["C", "2i", 0.2734, 0.6526, 0.669], ["C", "2i", 0.2844, 0.3626, 0.0142], ["C", "2i", 0.3849, 0.4883, 0.2496], ["C", "2i", 0.4293, 0.6334, 0.7735], ["H", "2i", 0.0205, 0.2917, 0.5353], ["H", "2i", 0.0857, 0.5478, 0.1235], ["H", "2i", 0.1038, 0.9487, 0.0771], ["H", "2i", 0.2921, 0.5753, 0.5677], ["H", "2i", 0.329, 0.0853, 0.5092], ["H", "2i", 0.3634, 0.9049, 0.2733], ["O", "2i", 0.1753, 0.3396, 0.8984], ["O", "2i", 0.3647, 0.587, 0.358], ["N", "2i", 0.0704, 0.8654, 0.8071], ["N", "2i", 0.231, 0.4746, 0.1284], ["S", "2i", 0.4592, 0.7457, 0.9462]], "relaxed_in": "r²SCAN+rVV10", "starting_structure": "a measured one from the Crystallography Open Database"}, "ground_state": {"method": "r²SCAN+rVV10", "program": "dft", "energy_above_hull_meV_per_atom": 225, "magnetic_order": "none"}, "notes_on_the_results": {"notes": ["Without the coupling, neither edge is a threefold level that lies clear of the other bands, so no split-off energy is given.", "The remaining notes are on the crystal's structure and ground state.", "Its volume ends 7% smaller than in the measured structure from which it began. The calculation leaves out thermal and zero-point expansion."]}, "run_times": {"this_property": ["r²SCAN single point, 2 runs (40 atoms): 11 s (30 k-points) and 22 s (112 k-points) on 16 vCPUs (AMD EPYC).", "r²SCAN single point with band energies, 3 runs (40 atoms, 30 k-points): from 11 s (bands at 30 k-points) to 14 s (bands at 101 k-points) on 16 vCPUs (AMD EPYC), summing to 37 s.", "r²SCAN+SOC single point with band energies (40 atoms, 30 k-points, with a search for the band edges over many further k-points): 19 s on 16 vCPUs (AMD EPYC).", "Together these used 24 vCPU-minutes."]}}